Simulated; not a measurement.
{"formula": "Ca2Ni17", "space_group": "R-3m", "property": "relaxed structure and formation energy", "method": {"name": "r²SCAN", "program": "dft", "known_error": "On magnetic metals in our tests, it missed measured formation enthalpies by 0.08 eV per atom and volumes by 2% on average. Its competing phases and elements may have used any of our builds. Put on one zero, their energies agreed within 0.13 meV per atom in nine of ten, but about one magnetic run in fifty ended in another state."}, "notes": ["A learned potential took the relaxation's first steps, and DFT finished it. No distortion of lower symmetry was looked for, except any that an order of spins or orbitals brings, so the crystal may be unstable against one.", "The hull is built from a list of measured and predicted phases of these elements, in the same method. Most of those were relaxed by a learned potential and then loosely by DFT, which in a few left the potential's cell as it was.", "In our tests the cohesive energies of 22 transition metals missed by 0.4 eV per atom on average, and a compound carries its elements' errors in proportion.", "The states at the Fermi level are averaged over about 0.1 eV.", "A label such as Ni1 counts that element's sites, in the structure's order.", "The formation energy is relative to fcc Ca and ferromagnetic fcc Ni.", "r²SCAN can give a metal moments that are too large, or that the real one lacks, and can choose the wrong order."], "values": {"formation_energy_eV_per_atom": -0.036, "energy_above_hull_meV_per_atom": 14, "cohesive_energy_eV_per_atom": 4.42, "band_gap_eV": 0.0, "states_at_fermi_level_per_eV_per_atom": 0.94, "unenhanced_sommerfeld_coefficient_mJ_per_K2_per_mol_of_atoms": 2.22, "density_g_per_cm3": 7.62, "volume_Å3_per_atom": 12.36, "magnetic_order": "ferromagnetic", "kind_of_order_is_decided_in_this_method": true, "net_moment_μB_per_formula_unit": 10.29, "dimensions_of_bonding": 3, "is_polar": false, "nearest_neighbours_Å": {"Ni–Ni": 2.33, "Ca–Ni": 2.93}, "neighbours": {"Ca": "19 Ni at 2.93 to 3.18 Å", "Ni1": "13 Ni at 2.33 to 2.66 Å and 1 Ca at 2.93 Å", "Ni2": "10 Ni (4 at 2.34, 4 at 2.37 and 2 at 2.52 Å) and 2 Ca at 3.18 Å [icosahedron]", "Ni3": "10 Ni at 2.34 to 2.66 Å and 2 Ca at 2.95 Å [distorted icosahedron]", "Ni4": "9 Ni at 2.37 to 2.55 Å and 3 Ca (1 at 2.97, 1 at 3.06 and 1 at 3.14 Å) [distorted icosahedron]"}, "shortest_distances_of_other_pairs_Å": {"Ca–Ca": 3.76}, "lowest_mixture_of_other_formulas": [{"formula": "Ni", "share_of_atoms": 0.526}, {"formula": "Ca2Ni7", "space_group": "R-3m", "share_of_atoms": 0.474, "formation_energy_eV_per_atom": -0.105, "structure_is_from": "the Materials Project"}], "energy_above_that_mixture_meV_per_atom": 14}, "structure": {"cell": {"a": 8.25, "c": 11.95}, "sites": [["Ca", "6c", 0, 0, 0.3425], ["Ni", "6c", 0, 0, 0.0976], ["Ni", "9d", 0.5, 0, 0.5], ["Ni", "18f", 0.2897, 0, 0], ["Ni", "18h", 0.165, 0.835, 0.1786]], "relaxed_in": "r²SCAN", "before_relaxation": {"source": "a calculated one from the Alexandria database", "space_group": "R-3m", "cell": {"a": 8.327, "c": 12.08}, "sites": [["Ca", "6c", 0, 0, 0.3426], ["Ni", "6c", 0, 0, 0.0983], ["Ni", "9d", 0.5, 0, 0.5], ["Ni", "18f", 0.2906, 0, 0], ["Ni", "18h", 0.1648, 0.8352, 0.1792]]}}, "notes_on_the_results": {"notes": ["Another structure of this formula, one built by analogy in space group P6_3/mmc, lies 2 meV per atom below the crystal, which counts as a tie, and has nearly the same volume."]}, "run_times": {"relaxation_and_ground_state": ["The learned potential PET-OMat, first guess at the structure, which DFT may not use (19 atoms): 7 s on 4 vCPUs (AMD EPYC).", "r²SCAN single point, 2 runs (19 atoms): 18 s (200 k-points, light settings) and 26 s (50 k-points, spin-polarised) on 4 vCPUs (Intel Xeon).", "r²SCAN single point, 13 runs (spin-polarised): from 14 s (19 atoms, 200 k-points, light settings) to 2.1 min (38 atoms, 100 k-points, light settings) on 16 vCPUs, summing to 8.6 min.", "r²SCAN relaxation, 4 runs (spin-polarised): from 16 s (19 atoms, 175 k-points, 4 steps) to 93 s (38 atoms, 98 k-points, 6 steps) on 16 vCPUs, summing to 4.0 min.", "r²SCAN single point with band energies (19 atoms, 500 k-points, bands at 110 k-points, spin-polarised): 72 s on 16 vCPUs (Intel Xeon).", "Together these used 3.7 vCPU-hours."]}}